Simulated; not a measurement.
{"formula": "C10H4N2S2", "space_group": "P-1", "property": "relaxed structure and formation energy", "method": {"name": "r²SCAN+rVV10", "program": "dft", "known_error": "On molecular and organic crystals with hydrogen in our tests, none with a Hubbard U, it put 14 formation energies 0.1 eV per atom below their measured enthalpies, and made volumes 5% too small, on average. Its competing phases and elements may have used any of our builds. Put on one zero, their energies agreed within 0.13 meV per atom in nine of ten, but about one magnetic run in fifty ended in another state."}, "notes": ["A learned potential took the relaxation's first steps, and DFT finished it. No distortion of lower symmetry was looked for, except any that an order of spins or orbitals brings, so the crystal may be unstable against one.", "The hull is built from a list of measured and predicted phases of these elements, in the same method. Most of those were relaxed by a learned potential and then loosely by DFT, which in a few left the potential's cell as it was.", "The formation energy leaves out zero-point energy, which matters with so much hydrogen.", "The cohesive energy is relative to free atoms, and not to free molecules.", "An organic compound can lie far above the hull and still keep, since its bonds change only over high barriers.", "A label such as C1 counts that element's sites, in the structure's order.", "The formation energy is relative to graphite, H₂ molecules, N₂ molecules and orthorhombic S₈.", "Our list of phases has no other structure of this formula, so none was compared."], "caution": "Some of these results are doubtful; see the notes after them.", "structure": {"cell": {"a": 3.738, "b": 7.371, "c": 8.069, "alpha": 87.48, "beta": 84.72, "gamma": 82.84}, "sites": [["C", "2i", 0.0163, 0.4379, 0.4329], ["C", "2i", 0.0196, 0.6825, 0.8259], ["C", "2i", 0.0931, 0.5294, 0.7263], ["C", "2i", 0.1467, 0.1668, 0.2577], ["C", "2i", 0.2598, 0.9917, 0.1977], ["H", "2i", 0.0872, 0.6875, 0.9529], ["H", "2i", 0.2264, 0.3985, 0.7681], ["N", "2i", 0.3566, 0.8453, 0.1517], ["S", "2i", 0.2099, 0.2149, 0.4598]], "relaxed_in": "r²SCAN+rVV10", "before_relaxation": {"source": "a measured one from the Crystallography Open Database", "space_group": "P-1", "cell": {"a": 3.809, "b": 7.452, "c": 8.209, "alpha": 87.94, "beta": 85.48, "gamma": 82.13}, "sites": [["C", "2i", 0.0146, 0.4379, 0.4327], ["C", "2i", 0.0239, 0.6828, 0.8214], ["C", "2i", 0.0962, 0.5298, 0.7224], ["C", "2i", 0.1413, 0.1693, 0.2601], ["C", "2i", 0.2562, 0.9923, 0.199], ["H", "2i", 0.0826, 0.6835, 0.9317], ["H", "2i", 0.2101, 0.4157, 0.759], ["N", "2i", 0.3497, 0.8495, 0.1524], ["S", "2i", 0.2088, 0.2164, 0.4588]]}}, "values": {"formation_energy_eV_per_atom": 0.206, "energy_above_hull_meV_per_atom": 333, "cohesive_energy_eV_per_atom": 5.47, "band_gap_eV": 1.8, "gap_is_direct": false, "least_direct_gap_eV": 2.19, "density_g_per_cm3": 1.64, "volume_Å3_per_atom": 12.2, "magnetic_order": "none", "dimensions_of_bonding": 0, "is_polar": false, "nearest_neighbours_Å": {"C–H": 1.08, "C–N": 1.16, "C–C": 1.38, "C–S": 1.72}, "neighbours": {"C1 and C4": "2 C at 1.38 to 1.44 Å (128° apart) and 1 S at 1.72 to 1.73 Å", "C2 and C3": "1 H at 1.08 Å and 2 C at 1.38 to 1.40 Å (C–C–C 112 to 113°)", "C5": "1 N at 1.16 Å and 1 C at 1.40 Å (N–C–C 178°)", "H1 and H2": "1 C at 1.08 Å", "N": "1 C at 1.16 Å", "S": "2 C at 1.72 and 1.73 Å (91° apart)"}, "lowest_mixture_of_other_formulas": [{"formula": "C", "share_of_atoms": 0.533}, {"formula": "(NH4)2S5", "space_group": "P2_1/c", "share_of_atoms": 0.333, "formation_energy_eV_per_atom": -0.3, "structure_is_from": "the Materials Project"}, {"formula": "C3H6N6", "space_group": "P2_1/c", "share_of_atoms": 0.111, "formation_energy_eV_per_atom": -0.23}, {"formula": "N2", "space_group": "P4_2/mnm", "share_of_atoms": 0.022, "formation_energy_eV_per_atom": -0.047, "structure_is_from": "the Materials Project"}], "energy_above_that_mixture_meV_per_atom": 333}, "measured": ["Measured at 173 K: a = 3.809 Å, b = 7.452 Å, c = 8.209 Å, α = 87.94°, β = 85.48° and γ = 82.13° (MacKinnon et al., CrystEngComm, 2009; COD 7200215). The relaxed volume is 4.6% smaller. In the measured cell, the relaxed fractional coordinates put every atom but H within 0.04 Å of its measured place, and every H within 0.18 Å. A measured place of H is often rough, above all where it was found with X-rays, which hardly see H and put it too near the atom that it is bonded to.", "Measured: volume 12.78 Å³/atom (173 K, diffraction)."], "notes_on_the_results": {"notes": ["The strongest bonds, judged by their lengths, form separate C₁₀H₄N₂S₂ groups, and the shortest contact between those is H–N at 2.34 Å. Between atoms other than H it is C–N at 3.29 Å.", "No moments survive from a start with parallel spins.", "The band gap is indirect, from Γ to the zone-boundary point k = (0.5, 0.5, 0). The least direct gap lies at Γ. Here k is in the reciprocal axes of the conventional cell.", "In our tests on crystals of molecules, so narrow a gap in r²SCAN+rVV10 was typically 25 to 40% narrower than HSE06's, which may itself be too narrow."]}, "run_times": {"relaxation_and_ground_state": ["The learned potential PET-MAD, first guess at the structure, which DFT may not use (18 atoms): 17 s on 4 vCPUs (AMD EPYC).", "r²SCAN+rVV10 single point (18 atoms, 40 k-points, spin-polarised): 7 s on 16 vCPUs (Intel Xeon).", "r²SCAN+rVV10 relaxation, 3 runs (18 atoms): from 7 s (48 k-points, 2 steps) to 16 s (192 k-points, 2 steps) on 16 vCPUs (AMD EPYC), summing to 39 s.", "r²SCAN+rVV10 single point with band energies, 3 runs (18 atoms, 48 k-points): from 5 s (bands at 15 k-points) to 8 s (bands at 152 k-points) on 16 vCPUs (AMD EPYC), summing to 19 s.", "Together these used 18 vCPU-minutes."]}}